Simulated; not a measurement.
{"formula": "Rb2AgAsS4", "space_group": "P-1", "property": "surface energy and band edges", "of": {"face": "(0 1 0)", "termination": "Rb, with S at 0.67 Å beneath it as cut"}, "method": {"name": "r²SCAN+rVV10 on a slab, with HSE06 for the band edges that are marked so", "program": "dft", "known_error": "In our tests on ten faces, ionisation energies were on average 0.4 eV off in HSE06 and 0.8 in r²SCAN, and up to 1.1 and 1.7 too low (MgO), and seven faces' affinities 0.3 and 0.4 eV off on average, and up to 0.9 and 1.2; the surface energy is untested."}, "notes": ["The cut breaks 17.3 Rb–S (3.33 to 4.05 Å) bonds per nm², for the two new faces together.", "The slab is bare and stoichiometric. A learned potential (PET-OMat) chose its cut and starting positions, from which r²SCAN+rVV10 relaxed it, with its middle held. A reconstruction may have been missed.", "The remaining notes are on the crystal's structure and ground state.", "r²SCAN+rVV10 puts Cu's and Ag's filled d levels too high, so such a compound's gap is typically 0.6 to 1.1 eV too narrow, and can close."], "structure": {"cell": {"a": 6.708, "b": 6.953, "c": 10.945, "alpha": 94.98, "beta": 108.74, "gamma": 111.09}, "sites": [["Rb", "2i", 0.0578, 0.0174, 0.306], ["Rb", "2i", 0.3472, 0.7324, 0.1023], ["Ag", "2i", 0.3017, 0.5985, 0.4159], ["As", "2i", 0.3629, 0.6442, 0.7357], ["S", "2i", 0.055, 0.5637, 0.785], ["S", "2i", 0.3295, 0.224, 0.086], ["S", "2i", 0.3311, 0.3549, 0.6188], ["S", "2i", 0.3759, 0.877, 0.614]], "relaxed_in": "r²SCAN+rVV10", "starting_structure": "a calculated one from the Open Quantum Materials Database", "slab": {"atoms": 48, "thickness_A": 18.9, "surface_cell": {"a": 6.71, "b": 10.95, "gamma": 71.3}}}, "values": {"surface_energy_J_per_m2": 0.25, "ionisation_energy_eV": 4.14, "electron_affinity_eV": 2.26, "ionisation_energy_hse06_eV": 4.6, "electron_affinity_hse06_eV": 1.92, "gap_at_face_eV": 1.88, "tensile_surface_stress_averaged_over_directions_N_per_m": 0.1, "outer_atoms_move_out_from_slab_middle_A": {"Rb": -0.28}}, "ground_state": {"method": "r²SCAN+rVV10", "program": "dft", "energy_above_hull_meV_per_atom": 0, "magnetic_order": "none"}, "run_times": {"this_property": ["The learned potential PET-OMat, first guess at the structure, which DFT may not use (16 atoms): 15 s on 4 vCPUs (AMD EPYC).", "The learned potential PET-OMat, screening and relaxations of candidate slabs, 3 runs (at most 128 atoms): from 42 s (1 face) to 9.6 min (18 faces) on 16 vCPUs (AMD EPYC), summing to 11 min.", "r²SCAN+rVV10 relaxation in a fixed cell, 8 runs (cell with vacuum): from 22 s (48 atoms, 6 k-points, 5 steps) to 68 s (48 atoms, 9 k-points, 6 steps) on 16 vCPUs, summing to 4.4 min.", "r²SCAN+rVV10 single point, 12 runs (cell with vacuum): from 7 s (32 atoms, 4 k-points) to 23 s (32 atoms, 9 k-points) on 16 vCPUs, summing to 3.2 min.", "r²SCAN+rVV10 single point, 3 runs (16 atoms): from 7 s (24 k-points) to 10 s (3×3×3 k-mesh) on 4 vCPUs (AMD EPYC), summing to 27 s.", "r²SCAN+rVV10 single point with band energies, 4 runs (48 atoms, cell with vacuum): from 41 s (6 k-points, bands at 17 k-points) to 66 s (9 k-points, bands at 20 k-points) on 16 vCPUs (Intel Xeon), summing to 3.4 min.", "r²SCAN+rVV10 single point with band energies, 2 runs (16 atoms, bands at 1 k-point): 6 s (18 k-points) and 10 s (24 k-points) on 4 vCPUs (AMD EPYC).", "HSE06 single point with band energies (16 atoms, 24 k-points, bands at 1 k-point): 17 s on 32 vCPUs (AMD EPYC).", "HSE06 single point, 4 runs (32 atoms, 4 k-points, cell with vacuum): 31 to 74 s each on 16 vCPUs, summing to 3.2 min.", "Together these used 6.9 vCPU-hours.", "These runs were for 4 cuts of its faces together."]}}